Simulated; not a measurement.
{"formula": "SiC", "space_group": "R3m", "property": "Pockels effect", "method": {"name": "r²SCAN perturbation theory for χ⁽²⁾, the Raman tensors, the Born charges and the vibrations at Γ, in a clamped cell at 0 K and at low optical frequency", "program": "The DFT code for χ⁽²⁾, the Raman tensors and the refractive indices for the vibrations, the Born charges and the clamped permittivity for the crystal's structure, with our own scripts for combining those by Veithen, Gonze and Ghosez's formula", "known_error": "In our tests on ten bulk crystals with gaps over 1.5 eV in r²SCAN, a main entry was typically 16% from the measured one and 0.6 to 1.3 times it, but three or four times off against films of AlN and GaN, and other entries were rougher."}, "notes": ["r is in Voigt's notation, with x along a and z along c. Symmetry gives the entries that aren't listed, and all change sign in the inverted crystal.", "Each largest value is over all polarisations of the light and directions of the field. The field's sense, which isn't given, is the one that makes r positive, and its parts' signs follow that.", "A field E changes the refractive index n by −n³rE/2.", "The remaining notes are on the crystal's structure and ground state.", "The gap in r²SCAN is typically 20 to 30% too narrow, by our tests."], "values": {"largest_r_pm_per_V": 0.34, "largest_n3r_pm_per_V": 5.77, "largest_n3r_over_the_permittivity_along_the_field_pm_per_V": 0.59, "of_the_largest_r": {"light_polarised": "at θ = 57° from z and φ = 30° from x", "field": "at θ = 64° from z and φ = 30° from x", "electrons_part_pm_per_V": 0.55, "ions_part_pm_per_V": -0.21, "clamped_permittivity_along_the_field": 9.88, "vibrations_that_give_most": [{"frequency_cm-1": 800, "part_pm_per_V": -0.22, "kinetic_energy": "70% on C and 30% on Si"}]}, "r_pm_per_V": {"r51": 0.29, "r13": 0.28, "r33": -0.15, "r22": -0.05}, "electrons_parts_pm_per_V": {"r51": 0.53, "r13": 0.55, "r33": -0.85, "r22": -0.09}, "ions_parts_pm_per_V": {"r51": -0.24, "r13": -0.27, "r33": 0.7, "r22": 0.04}, "refractive_indices_for_light_polarised": {"across c": 2.561, "along c": 2.607}}, "measured": ["Measured on SiC (phase not stated): refractive index 2.68 (at 496 nm, in the basal plane).", "Measured on SiC (4-layer polytype, P63mc): refractive index 2.6041 (along c, 300 K, Cauchy fit).", "Measured on SiC (carborundum): refractive index 2.654 (at 589 nm, in the basal plane).", "Measured on SiC (α): refractive index 2.648 (at 589 nm, in the basal plane, mean for alpha-type).", "Measured on SiC (6H, P63mc): refractive index 2.68 (at 620 nm, along c, 293 K)."], "structure": {"cell": {"a": 3.078, "c": 68.004}, "sites": [["Si", "3a", 0, 0, 0], ["Si", "3a", 0, 0, 0.0741], ["Si", "3a", 0, 0, 0.1482], ["Si", "3a", 0, 0, 0.2223], ["Si", "3a", 0, 0, 0.2963], ["Si", "3a", 0, 0, 0.4445], ["Si", "3a", 0, 0, 0.5926], ["Si", "3a", 0, 0, 0.7037], ["Si", "3a", 0, 0, 0.8519], ["C", "3a", 0, 0, 0.0278], ["C", "3a", 0, 0, 0.1019], ["C", "3a", 0, 0, 0.1759], ["C", "3a", 0, 0, 0.25], ["C", "3a", 0, 0, 0.3241], ["C", "3a", 0, 0, 0.4723], ["C", "3a", 0, 0, 0.6205], ["C", "3a", 0, 0, 0.7316], ["C", "3a", 0, 0, 0.8797]], "relaxed_in": "r²SCAN", "starting_structure": "a measured one from the Crystallography Open Database"}, "ground_state": {"method": "r²SCAN", "program": "dft", "energy_above_hull_meV_per_atom": 0, "magnetic_order": "none"}, "notes_on_the_results": {"notes": ["The electrons' response keeps r²SCAN's own gap, which is about 2.8 eV on its k-mesh, though a mesh can miss the band edges. The cell is clamped, as above its acoustic resonances, so the part that a piezoelectric strain adds is left out.", "The product n³r is largest for about the same light and field as r.", "The ratio of n³r to the clamped permittivity along the field is largest for about the same light and field as r.", "The structure was relaxed with older ones. The vibrations and the Born charges have the older ones too."]}, "run_times": {"this_property": ["r²SCAN DFPT Γ-point phonons, permittivity and Born charges with their ground state (18 atoms, 64 k-points, further k-points of its own for the field's response): 91 s on 4 vCPUs (Intel Xeon 6975P-C).", "r²SCAN DFPT Raman tensors and χ⁽²⁾ with their ground state (18 atoms, 25 k-points, further k-points of its own for the field's response): 3.5 min on 16 vCPUs (Intel Xeon).", "Together these used 62 vCPU-minutes."]}}